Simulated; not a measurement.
{"step": "CH2NH2* → CH2NH* + H*", "face": "Mo₃Si(110)", "about": "Part of a network of reactions for the thermal atomic layer deposition of Mo3Si on itself. The slab was cut from the crystal at rev-vdW-DF2's lattice (a = 4.891 Å), and is 6.7 Å thick, with its lowest 44% of atoms held and Si outermost. In rev-vdW-DF2 it had the lowest surface energy of 15 endings of 5 low-index faces that aren't polar, each in its smallest cell, at chemical potentials midway between those of the film's equilibria with its two neighbouring solids. In rev-vdW-DF2's tests of this slab with Cl, CO and an adatom, a finer k-mesh than the energies' moved an energy of adsorption by up to 0.008 eV (0.5%), a wider cell (where the site was the same) by 0.005 eV (0.3%), and more held layers by 0.05 eV (3.1%), where the percentages are of those energies' mean size.", "method": "Plane-wave PAW DFT in our DFT code. rev-vdW-DF2 made the structures and vibrations, from starts that learned potentials proposed, and r²SCAN+rVV10, optB88-vdW and RPBE are single points on those structures. optB88-vdW is close kin to rev-vdW-DF2, so their agreement shows little, and RPBE has no dispersion, so it binds large fragments too weakly. A star marks what is adsorbed. Each fragment is alone in its cell on a clean face, where a film that grows is crowded and rough. Energies are electronic, with no zero-point energy unless they say so. The slab is Mo48Si24, with its lowest 32 atoms held, in a cell of 1.35 nm² by 22.5 Å, with a dipole correction. Its k-mesh is 2×2 shifted for structures and 3×3 shifted for energies, which are extrapolated from a Gaussian smearing of 0.2 eV. Each energy had a search for lower electronic states. rev-vdW-DF2's also tested for a magnet, and the other methods have spin only where it found one. Wavenumbers are with the slab held still, so by the reduced mass the stretch of a bond to one of its atoms is too low, by up to about half where that atom is much the lighter. Reactants and products are each at their lowest found, and apart, from runs that aren't among those timed here. Atoms count as bonded within 1.22 times the sum of their covalent radii plus 0.1 Å, and hollows of different stacking aren't told apart.", "search": "The learned potential PET-MAD began 18 scans and 40 guesses with the bonds half made, and refined the lowest, which it also tried at 24 other places. Another learned potential climbed from 32 copies of the lowest tops. DFT tried 3 of the lowest paths, and a lower one may exist. Moves between sites and conformers are taken to be faster than the step. One calculator jumped between all these structures, which is the likely cause of any warning on its trajectory's energy.", "known_errors": ["Against 15 barriers of small molecules on Ru, Rh, Ir and NiAl, derived from measurements (three are those of functionals that match molecular beams, one of them RPBE), the mean absolute error was 0.41 eV (46% of the mean size) in rev-vdW-DF2, 0.50 (55%) in r²SCAN+rVV10, 0.35 (39%) in optB88-vdW and 0.16 (18%) in RPBE. On average rev-vdW-DF2 put the 7 from the gas 0.56 eV (77%) too low, the 5 splittings on the surface 0.29 eV (31%) too low and the 3 recombinations 0.28 eV (22%) too high. In rev-vdW-DF2, 29 differences between them of over 0.2 eV (0.87 on average) were 58% off, and 86% had the right sign. So rev-vdW-DF2 missed our pass mark (0.2 eV and 25%, with differences under 50% off and 85% right in sign). RPBE met it. Trends between faces are barely tested. No measured case had a halogen, a precursor or a large ligand, or was on Mo or a silicide.", "A random 162 steps were searched again on PET-MAD alone, about three times as hard and from another seed. In rev-vdW-DF2 its top was over 0.1 eV lower (about 14% of a typical barrier) in 24, and that much higher in 11. Only 10 of the lower ones were converged saddles that lead to the products, and those were at most 0.5 eV lower.", "As a test of the program alone, VASP made r²SCAN+rVV10 single points on the same structures for 1099 steps of smaller fragments without spin. Its barriers differed from our DFT code's by a mean 0.004 eV (0.6% of their mean size), and by at most 0.03."], "outcome": "The top is a saddle that was converged on DFT's forces, with a negative curvature along its mode. DFT relaxations from its two sides gave the structures before and after it. Those could stop at 0.05 eV/Å, so either may be a shelf and no true minimum.", "top_above_the_reactants_eV": {"rev-vdW-DF2": 1.27, "r²SCAN+rVV10": 1.39, "optB88-vdW": 1.34, "RPBE": 1.39, "range": "0.12 eV, 9% of their mean size (0.12 eV without RPBE)"}, "reaction_energy_eV": {"rev-vdW-DF2": 0.37, "r²SCAN+rVV10": 0.44, "optB88-vdW": 0.42, "RPBE": 0.54, "range": "0.17 eV, 38% of their mean size (0.07 eV without RPBE)", "signs": "agree"}, "rates": {"about": "By transition-state theory, at kT/h over the highest in free energy of the top and the two sides, with no tunnelling, diffusion or count of equivalent paths. Where two fragments meet, a constant is per site, and is to be multiplied by both coverages. The adsorbate's atoms vibrate harmonically on a rigid slab, with imaginary modes and those under 50 cm⁻¹ raised to that, which understates the entropy of what is loosely bound.", "°C": [200, 300, 400], "forward": {"rev-vdW-DF2_zero_point_change_to_the_top_eV": -0.24, "rev-vdW-DF2_prefactor_over_the_top_at_300_°C_per_s": "3.8e+12", "log10_rate_constant_per_s": {"rev-vdW-DF2": [1.5, 3.5, 4.9], "r²SCAN+rVV10": [0.3, 2.5, 4.0], "optB88-vdW": [0.7, 2.9, 4.4], "RPBE": [0.3, 2.5, 4.0], "range": [1.2, 1.0, 0.9], "range_without_RPBE": [1.2, 1.0, 0.9]}}, "backward": {"rev-vdW-DF2_zero_point_change_to_the_top_eV": -0.1, "rev-vdW-DF2_prefactor_over_the_top_at_300_°C_per_s": "1.6e+13", "log10_rate_constant_per_s": {"rev-vdW-DF2": [4.6, 6.2, 7.3], "r²SCAN+rVV10": [4.1, 5.8, 6.9], "optB88-vdW": [4.4, 6.0, 7.1], "RPBE": [5.2, 6.6, 7.7], "range": [1.1, 0.8, 0.8], "range_without_RPBE": [0.5, 0.4, 0.4]}}}, "in_rev-vdW-DF2": {"apart": {"CH2NH2*": "C to 1 Si; N to 1 Mo", "CH2NH*": "C to 1 Mo; N to 1 Mo and 1 Si", "H*": "H to 3 Mo"}, "along_the_path": {"before": {"eV_against_the_top_on_the_structures_mesh": -1.27, "parting_N4–H5_Å": 1.03, "bonded": "C to 1 Si; N to 1 Mo"}, "top": {"eV_against_the_top_on_the_structures_mesh": 0.0, "parting_N4–H5_Å": 1.56, "bonded": "C to 1 Si; N to 1 Mo; H to 2 Mo"}, "after": {"eV_against_the_top_on_the_structures_mesh": -0.45, "parting_N4–H5_Å": 2.39, "bonded": "C to 1 Si; N to 1 Mo; H to 3 Mo"}}, "at_the_top": {"bonds_to_the_slab_Å": {"C1–Si(s)": [1.94], "N4–Mo(s)": [2.09], "H5–Mo(s)": [1.95, 2.17]}, "own_bonds_Å": {"C1–H2": 1.11, "C1–H3": 1.11, "C1–N4": 1.45, "N4–H6": 1.02}, "bader_charge_e": -0.96, "bader_charges_e": {"C1": -0.27, "H2": 0.02, "H3": 0.03, "N4": -1.04, "H5": -0.05, "H6": 0.36}, "work_function_eV": {"clean": 4.7, "with_it": 4.41}, "d_band_centre_of_the_bonded_atoms_when_clean_eV": -0.34, "largest_move_of_a_slab_atom_Å": 0.17, "wavenumbers_cm-1": "1169i 134 236 274 451 514 545 667 714 1036 1065 1097 1176 1252 1389 2880 2930 3390", "structure_Å": "C1 0.00 0.00 1.81; H2 -0.36 -0.92 2.30; H3 0.74 0.50 2.46; N4 -1.06 0.90 1.42; H5 -1.77 0.11 0.27; H6 -1.77 1.09 2.13; Si(s) 0.84 -0.33 0.10; Mo(s) -0.95 1.70 -0.51; Mo(s) -1.28 -1.00 -1.53"}}, "run_times": ["a search for a fragment's poses with the learned potential PET-MAD (78 atoms): 125 s on 16 vCPUs (AMD EPYC).", "a search for a step's saddles with the learned potential PET-MAD (78 atoms): 1,028 s on 16 vCPUs (Intel Xeon).", "rev-vdW-DF2 search for a saddle and its ends in our DFT code, with the learned potential PET-MAD choosing the steps (78 atoms): 2,136 s on 16 vCPUs (Intel Xeon).", "rev-vdW-DF2 relaxation of a slab in our DFT code (72 atoms): 31 s on 16 vCPUs (AMD EPYC).", "rev-vdW-DF2 single point on a slab in our DFT code, with a search for lower electronic states, 3 runs (72 to 78 atoms): 19 to 280 s each on 16 vCPUs (AMD EPYC).", "r²SCAN+rVV10 single point on a slab in our DFT code, with a search for lower electronic states, 2 runs (72 to 78 atoms): 95 to 180 s each on 16 vCPUs (AMD EPYC).", "optB88-vdW single point on a slab in our DFT code, with a search for lower electronic states, 2 runs (72 to 78 atoms): 30 to 121 s each on 16 vCPUs (AMD EPYC, Intel Xeon).", "RPBE single point on a slab in our DFT code, with a search for lower electronic states, 2 runs (72 to 78 atoms): 39 to 94 s each on 16 vCPUs (AMD EPYC, Intel Xeon).", "searches for saddles and their ends with a learned potential, and not DFT (78 atoms): 21 s on one shared H100.", "rev-vdW-DF2 force constants of an adsorbate by finite differences in our DFT code (78 atoms): 555 s on 16 vCPUs (AMD EPYC)."]}